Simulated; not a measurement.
{"formula": "SrF2", "space_group": "Fm-3m", "property": "the optical frequencies, with the atoms that move in each", "method": {"name": "lattice dynamics at Γ, starting from the crystal as relaxed in revTPSS", "program": "VASP 6.6.1", "run_in": "revTPSS", "as_run": ["VASP calculated the vibrations at Γ from displacements in revTPSS, for the relaxed crystal."], "in_general": "The harmonic frequencies at the zone centre of the primitive cell are calculated in the ground state's own method and magnetic order, for a metal or an insulator. They leave out the longitudinal shift, anharmonicity and the rest of the zone, so they can't show that a crystal is stable. Against 15 or more crystals' measurements, r²SCAN's and HSE06's highest frequency was typically 2 or 3% off, more if soft. Our DFT code gives the force constants, or VASP the forces on displaced atoms, from which our own scripts take them. The scripts impose the crystal's symmetry and the acoustic sum rule, and find the modes."}, "notes": ["VASP calculated the vibrations at Γ from displacements in revTPSS, for the relaxed crystal."], "values": {"lowest_optical_vibration_at_Γ_in_cm⁻¹": 208, "highest_vibration_at_Γ_without_the_longitudinal_shift_in_cm⁻¹": 277}, "structure": {"cell": {"a": 5.815}, "sites": [["Sr", "4a", 0, 0, 0], ["F", "8c", 0.25, 0.25, 0.25]], "relaxed_in": "revTPSS", "starting_structure": "a measured one from the Crystallography Open Database"}, "notes_on_the_results": {"notes": ["Optical vibrations at Γ in cm⁻¹, each with the element that has the largest share of its kinetic energy: 208 (×3, 70% F), 277 (×3, 100% F). In a polar crystal these are the transverse frequencies.", "Each element's frequency in cm⁻¹, if one of its atoms moved in every primitive cell, all in step, with the other atoms held, as a root mean square over sites and directions: Sr 115 and F 231. The root mean square of all the frequencies at Γ, with the three acoustic ones as zero, is 200 cm⁻¹."]}, "run_times": {"this_calculation": ["VASP, revTPSS forces in one displaced cell for Γ phonons, 2 runs (3 atoms, 6×6×6 k-mesh): 33 to 35 s each on 16 vCPUs (AMD EPYC)."]}}